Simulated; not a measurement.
{"formula": "Ga2Te3", "space_group": "P2_1/c", "property": "one free layer's structure and bands, and the energy to peel it off the crystal", "method": {"name": "r²SCAN+rVV10, with HSE06 for the gap that is marked so", "program": "dft", "known_error": "In our tests its exfoliation energies lay within the wide scatter of measurements for three crystals and 35% under the one measurement for a fourth, the gaps of 11 monolayers were on average a fifth narrower than tunnelling spectra give on a substrate (which itself narrows them), and the ionisation energies of three dichalcogenides were within 0.15 eV of the usual values on a substrate, so that with the narrow gaps their affinities came out 0.4 to 0.6 eV too large, while wide-gap BN's ionisation energy was 1.5 eV too small. Those tests were all without HSE06."}, "notes": ["X lies along the layer's a, and Y along its b.", "The layer's other figures leave out spin–orbit coupling.", "The shortest contact between the crystal's layers is Te–Te.", "The layer was relaxed with about 14 Å of vacuum between its images, keeping its symmetry, and wasn't tested for distortions or unstable vibrations. Its cell is converged to about 0.3% by its stress, with any steps made between relaxations in fixed cells.", "The space group and the ground state are the bulk crystal's, as are the sizes of the errors in the later notes, though their warnings about the method hold for the layer too.", "The remaining notes are on the crystal's structure and ground state.", "Without spin–orbit coupling, a narrow gap in r²SCAN+rVV10 of a compound of Sb, Te, Hg or Tl can be too wide as well as too narrow.", "With spin–orbit coupling a gap in r²SCAN+rVV10 is usually too narrow, so it needn't be nearer the real one than the gap without."], "caution": "Some of these results are doubtful; see the notes after them.", "structure": {"free_layer": {"layer_group_in_its_standard_setting": "p2_1/b11", "cell": {"a": 7.178, "b": 12.608, "gamma": 90.0}, "columns": ["element", "x", "y", "height_Å"], "atoms": [["Ga", 0.1806, 0.5139, -1.043], ["Ga", 0.6806, 0.9861, -1.043], ["Ga", 0.1657, 0.8309, -1.009], ["Ga", 0.6657, 0.6691, -1.009], ["Ga", 0.3343, 0.3309, 1.009], ["Ga", 0.8344, 0.1691, 1.009], ["Ga", 0.3194, 0.0139, 1.043], ["Ga", 0.8194, 0.4861, 1.043], ["Te", 0.338, 0.6746, -2.289], ["Te", 0.838, 0.8254, -2.289], ["Te", 0.3234, 0.0148, -1.652], ["Te", 0.8234, 0.4852, -1.652], ["Te", 0.3455, 0.3364, -1.548], ["Te", 0.8455, 0.1636, -1.548], ["Te", 0.1545, 0.8364, 1.548], ["Te", 0.6545, 0.6636, 1.548], ["Te", 0.1766, 0.5148, 1.652], ["Te", 0.6766, 0.9852, 1.652], ["Te", 0.162, 0.1746, 2.289], ["Te", 0.662, 0.3254, 2.289]], "relaxed_in": "r²SCAN+rVV10"}, "bulk_crystal": {"cell": {"a": 7.181, "b": 12.761, "c": 14.29, "beta": 89.54}, "sites": [["Ga", "4e", 0.0705, 0.0594, 0.3204], ["Ga", "4e", 0.0838, 0.7437, 0.3165], ["Ga", "4e", 0.4178, 0.0967, 0.6896], ["Ga", "4e", 0.4307, 0.0896, 0.1729], ["Te", "4e", 0.0732, 0.0635, 0.1317], ["Te", "4e", 0.0866, 0.7359, 0.1374], ["Te", "4e", 0.0942, 0.1013, 0.5978], ["Te", "4e", 0.4092, 0.7469, 0.9051], ["Te", "4e", 0.406, 0.0854, 0.8689], ["Te", "4e", 0.4281, 0.0843, 0.3615]], "relaxed_in": "r²SCAN+rVV10", "starting_structure": "a guess, made by putting other elements into another crystal's structure, and relaxing or resizing it with learned potentials"}}, "values": {"exfoliation_energy_meV_per_Å2": 14.8, "exfoliation_energy_meV_per_atom": 68, "layer_band_gap_eV": 1.29, "layer_gap_is_direct": null, "layer_least_direct_gap_eV": 1.36, "layer_least_direct_gap_at": "Γ", "layer_band_gap_hse06_eV": 1.73, "layer_band_gap_with_spin_orbit_eV": 1.22, "layer_ionisation_energy_eV": 4.86, "layer_electron_affinity_eV": 3.57, "layer_magnetic_order": "none", "layer_thickness_between_outermost_nuclei_Å": 4.58, "layer_strain_when_freed_percent": {"least": -1.2, "greatest": 0.0}, "layer_spacing_in_the_crystal_Å": 7.14, "shortest_contact_between_layers_Å": 4.0}, "ground_state": {"method": "r²SCAN+rVV10", "program": "dft", "energy_above_hull_meV_per_atom": 17, "magnetic_order": "none"}, "notes_on_the_results": {"notes": ["The layer's gap comes out indirect, with its valence top at Γ and its conduction bottom at a point 0.7 of the way from Γ to X, but by under 0.1 eV, too little for the method to settle.", "In HSE06, by the DFT code, at the same positions and without spin–orbit coupling, the layer's gap is 1.73 eV, direct or nearly so. The crystal's gap in HSE06 is 1.56 eV.", "In the DFT code's r²SCAN+rVV10, the layer's gap is 1.22 eV with spin–orbit coupling and 1.29 eV without.", "The remaining notes are on the crystal's structure and ground state.", "The crystal lies 17 meV per atom above another structure of this formula, one from the Materials Project in space group Cc.", "The ground state's band edges weren't searched for again with spin–orbit coupling, so its gap with that may be too wide."]}, "run_times": {"this_property": ["r²SCAN+rVV10 single point, 11 runs (40 atoms, 16 k-points): 17 to 39 s each on 16 vCPUs (Intel Xeon), summing to 5.0 min.", "r²SCAN+rVV10 single point, 3 runs (20 atoms, cell with vacuum): from 18 s (4 k-points) to 51 s (8 k-points) on 4 vCPUs, summing to 95 s.", "r²SCAN+rVV10 relaxation in a fixed cell, 4 runs (20 atoms, 8 k-points, cell with vacuum): from 22 s (5 steps) to 36 s (4 steps) on 16 vCPUs (Intel Xeon), summing to 1.8 min.", "r²SCAN+rVV10 single point with band energies, 4 runs (20 atoms, cell with vacuum): from 31 s (8 k-points, bands at 15 k-points) to 54 s (6 k-points, bands at 33 k-points) on 16 vCPUs (Intel Xeon), summing to 2.7 min.", "HSE06 single point with band energies, 2 runs (4 k-points): 29 s (40 atoms, bands at 1 k-point) and 55 s (20 atoms, bands at 3 k-points, cell with vacuum) on 32 vCPUs.", "r²SCAN+rVV10+SOC single point with band energies (20 atoms, 4 k-points, bands at 14 k-points, cell with vacuum): 60 s on 16 vCPUs (Intel Xeon).", "Together these used 3.7 vCPU-hours."]}}